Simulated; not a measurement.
{"formula": "ScGe", "space_group": "Cmcm", "property": "Bader charges", "method": {"name": "r²SCAN, with Bader's analysis of the density", "program": "our DFT code", "known_error": "In our tests on over 100 crystals, our DFT code's and VASP's mean charges of an element differed by 0.01 e in the median, and by about 0.3 e at most, in perchlorates, where our DFT code's match a calculation with all the electrons."}, "notes": ["A Bader charge is not an oxidation state: in a salt it's usually smaller, and in an alloy it also counts how the atoms share the space.", "Our own script averages the atoms' charges, and gives any maximum of the density on a bond between two like atoms of a non-metal or metalloid to those atoms.", "Electrons between the atoms, as in an electride, count as an atom's unless the density has a maximum there."], "values": {"mean_charges_e": {"Sc": 1.48, "Ge": -1.48}, "mean_basin_volumes_Å3": {"Sc": 12.0, "Ge": 26.1}}, "structure": {"cell": {"a": 4.013, "b": 10.085, "c": 3.767}, "sites": [["Sc", "4c", 0, 0.1364, 0.25], ["Ge", "4c", 0, 0.4102, 0.25]], "relaxed_in": "r²SCAN", "starting_structure": "a calculated one from the Materials Project"}, "ground_state": {"method": "r²SCAN", "program": "our DFT code", "energy_above_hull_meV_per_atom": 0, "magnetic_order": "none"}, "run_times": {"this_property": ["Our DFT code, r²SCAN single point with Bader charges (4 atoms, 2,880 k-points): 14 s on 4 vCPUs (AMD EPYC)."]}}